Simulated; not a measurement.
{"formula": "Mo2Te3Se", "space_group": "Pm", "property": "Bader charges", "method": {"name": "r²SCAN+rVV10, with Bader's analysis of the density", "program": "our DFT code", "known_error": "In our tests on over 100 crystals, our DFT code's and VASP's mean charges of an element differed by 0.01 e in the median, and by about 0.3 e at most, in perchlorates, where our DFT code's match a calculation with all the electrons."}, "notes": ["Sites are numbered by element in the order of the structure's list, and are given only where an element's atoms differ by 0.05 e or more.", "A Bader charge is not an oxidation state: in a salt it's usually smaller, and in an alloy it also counts how the atoms share the space.", "Our own script averages the atoms' charges, and gives any maximum of the density on a bond between two like atoms of a non-metal or metalloid to those atoms.", "Electrons between the atoms, as in an electride, count as an atom's unless the density has a maximum there.", "The values leave out spin–orbit coupling."], "caution": "The crystal's structure or ground state is in some doubt; see the notes after the results.", "structure": {"cell": {"a": 6.31, "b": 3.408, "c": 7.03, "beta": 90.84}, "sites": [["Mo", "1a", 0, 0, 0], ["Mo", "1b", 0.3602, 0.5, 0.0253], ["Te", "1a", 0.2647, 0, 0.3052], ["Te", "1a", 0.607, 0, 0.7964], ["Te", "1b", 0.7516, 0.5, 0.2257], ["Se", "1b", 0.0926, 0.5, 0.7542]], "relaxed_in": "r²SCAN+rVV10", "starting_structure": "a calculated one from the Open Quantum Materials Database"}, "values": {"mean_charges_e": {"Mo": 0.75, "Te": -0.31, "Se": -0.59}, "charges_of_unlike_sites_e": {"Mo1": 0.8, "Mo2": 0.71, "Te1": -0.26, "Te2": -0.31, "Te3": -0.35}, "mean_basin_volumes_Å3": {"Mo": 14.9, "Te": 31.7, "Se": 26.1}}, "ground_state": {"method": "r²SCAN+rVV10", "program": "our DFT code", "energy_above_hull_meV_per_atom": 28, "magnetic_order": "none"}, "notes_on_the_results": {"notes": ["The remaining notes are on the crystal's structure and ground state.", "Another structure of this formula, one from the Materials Project in space group P3m1, lies 7 meV per atom below the crystal."]}, "run_times": {"this_property": ["Our DFT code, r²SCAN+rVV10 single point with Bader charges (6 atoms, 576 k-points): 12 s on 16 vCPUs (AMD EPYC)."]}}